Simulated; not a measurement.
{"formula": "BaGdFe2O5", "space_group": "Pmma", "property": "relaxed structure and formation energy", "method": {"name": "r²SCAN+U (U = 2.5 eV on Fe)", "program": "dft", "known_error": "On oxides and halides with a U in our tests, it missed measured formation enthalpies by 0.03 eV per atom and volumes by 1% on average. Its competing phases and elements may have used any of our builds. Put on one zero, their energies agreed within 0.13 meV per atom in nine of ten, but about one magnetic run in fifty ended in another state."}, "notes": ["A learned potential took the relaxation's first steps, and DFT finished it. No distortion of lower symmetry was looked for, except any that an order of spins or orbitals brings, so the crystal may be unstable against one.", "The hull is built from a list of measured and predicted phases of these elements, in the same method. Most of those were relaxed by a learned potential and then loosely by DFT, which in a few left the potential's cell as it was.", "The energies of the metals with a U, and of O₂, F₂ and Cl₂, each have a shift that is fitted to measured formation enthalpies.", "A label such as Fe1 counts that element's sites, in the structure's order.", "The formation energy is relative to bcc Ba, ferromagnetic hcp Gd, Fe's fitted energy and O₂'s fitted energy.", "Its gap is called direct or indirect in the zone of the magnetic cell, which is twice as large as the crystal's primitive cell and folds its bands.", "In our tests on oxides, the gap in r²SCAN with a U missed measured ones by 0.5 eV on average, and was about as often too wide as too narrow.", "r²SCAN+U can choose the wrong magnetic order, or give one to a crystal that really has none."], "caution": "Some of these results are doubtful; see the notes after them.", "values": {"formation_energy_eV_per_atom": -2.584, "energy_above_hull_meV_per_atom": 12, "band_gap_eV": 1.32, "gap_is_direct": false, "least_direct_gap_eV": 1.39, "density_g_per_cm3": 6.78, "volume_Å3_per_atom": 13.23, "magnetic_order": "antiferromagnetic", "kind_of_order_is_decided_in_this_method": true, "net_moment_μB_per_formula_unit": 0.0, "dimensions_of_bonding": 3, "is_polar": false, "nearest_neighbours_Å": {"Fe–O": 1.89, "Gd–O": 2.42, "Ba–O": 2.8}, "neighbours": {"Ba": "12 O at 2.80 to 3.16 Å [BaO₁₂ cuboctahedron]", "Gd": "8 O (4 at 2.42, 2 at 2.45 and 2 at 2.48 Å) [GdO₈ cube]", "Fe1": "5 O (1 at 1.89, 2 at 1.97 and 2 at 1.98 Å) [FeO₅ square pyramid]", "Fe2": "5 O (2 at 1.97, 1 at 2.07 and 2 at 2.16 Å) [FeO₅ square pyramid]", "O1, O2 and O4": "2 Fe at 1.97 to 2.16 Å (154 to 159° apart), 2 Gd at 2.42 to 2.48 Å and 2 Ba at 3.04 to 3.16 Å", "O3": "2 Fe at 1.89 and 2.07 Å (180° apart) and 4 Ba at 2.80 Å"}, "shortest_distances_of_other_pairs_Å": {"Gd–Fe": 3.31, "Ba–Fe": 3.4, "Fe–Fe": 3.64, "Ba–Gd": 3.8, "Ba–Ba": 3.86, "Gd–Gd": 3.86}, "lowest_mixture_of_other_formulas": [{"formula": "Ba2GdFe3O8", "space_group": "P4/mmm", "share_of_atoms": 0.518, "formation_energy_eV_per_atom": -2.546, "structure_is_by_analogy": true}, {"formula": "BaGdFeO4", "space_group": "Pnma", "share_of_atoms": 0.259, "formation_energy_eV_per_atom": -2.909, "structure_is_by_analogy": true}, {"formula": "GdFeO3", "space_group": "Pnma", "share_of_atoms": 0.185, "formation_energy_eV_per_atom": -2.815, "structure_is_from": "the Materials Project"}, {"formula": "Fe", "share_of_atoms": 0.037}], "energy_above_that_mixture_meV_per_atom": 12}, "measured": ["Measured at an unlisted temperature: a = 8.076 Å, b = 3.860 Å and c = 7.565 Å (Karen, Journal of Solid State Chemistry 170, 9, 2003; COD 1531599). The relaxed volume is 1.0% larger. In the measured cell, the relaxed fractional coordinates put every atom within 0.07 Å of its measured place.", "Measured: volume 13.10 Å³/atom (diffraction)."], "structure": {"cell": {"a": 8.117, "b": 3.861, "c": 7.597}, "sites": [["Ba", "2a", 0, 0, 0], ["Gd", "2c", 0, 0, 0.5], ["Fe", "2f", 0.25, 0.5, 0.2529], ["Fe", "2f", 0.25, 0.5, 0.7326], ["O", "2e", 0.25, 0, 0.3114], ["O", "2e", 0.25, 0, 0.6811], ["O", "2f", 0.25, 0.5, 0.0046], ["O", "4j", 0.0131, 0.5, 0.3087]], "relaxed_in": "r²SCAN+U (U = 2.5 eV on Fe)", "before_relaxation": {"source": "a measured one from the Crystallography Open Database", "space_group": "Pmma", "cell": {"a": 8.076, "b": 3.86, "c": 7.565}, "sites": [["Ba", "2a", 0, 0, 0], ["Gd", "2c", 0, 0, 0.5], ["Fe", "2f", 0.25, 0.5, 0.2491], ["Fe", "2f", 0.25, 0.5, 0.7299], ["O", "2e", 0.25, 0, 0.3125], ["O", "2e", 0.25, 0, 0.6898], ["O", "2f", 0.25, 0.5, 0.0086], ["O", "4j", 0.0072, 0.5, 0.3053]]}}, "notes_on_the_results": {"notes": ["Through its 12 O, Ba shares faces with 4 Ba, 2 Gd and 8 Fe, and corners with 4 Ba and 8 Gd. Through its 8 O, Gd shares faces with 2 Ba, edges with 4 Gd and 8 Fe, and corners with 8 Ba. Through its 5 O, each Fe shares faces with 4 Ba, edges with 4 Gd, and corners with 5 Fe (Fe–O–Fe 154 to 180°).", "Another structure of this formula, in space group Pmma too but with its atoms arranged differently, lies 14 meV per atom above the crystal.", "The lowest calculated mixture of competing phases rests on the fitted energy of Fe, with which that metal's compounds are usually off by 0.1 eV for each of its atoms, and seldom by over 0.3. Alloys and other metal-rich compounds of Fe are left out in r²SCAN+U, and one of them might lower the mixture.", "Occupations of the d shells' natural orbitals, out of 1 for each spin, with U = 2.5 eV on Fe: Fe1, majority 1.00 × 3, 0.99, 0.98 and minority 0.29, 0.24, 0.16, 0.15, 0.09; Fe2, majority 1.00, 0.99 × 2, 0.98, 0.96 and minority 0.98, 0.17, 0.08 × 2, 0.06.", "The electrons with a U may settle in several states, and this is the lowest that a search found in this cell."]}, "run_times": {"relaxation_and_ground_state": ["r²SCAN+U single point (18 atoms, 40 k-points, spin-polarised): 99 s on 4 vCPUs (AMD EPYC).", "r²SCAN+U search for the lowest filling of the orbitals, 2 runs (spin-polarised, light settings): 91 s (36 atoms, 8 k-points) and 2.1 min (18 atoms, 12 k-points) on 4 vCPUs (AMD EPYC).", "r²SCAN+U single point, 15 runs (18 atoms, spin-polarised): from 23 s (72 k-points, light settings) to 88 s (96 k-points, light settings) on 4 vCPUs (AMD EPYC), summing to 11 min.", "r²SCAN+U single point, 35 runs (spin-polarised): from 10 s (18 atoms, 72 k-points, light settings) to 48 s (36 atoms, 45 k-points, light settings) on 16 vCPUs (AMD EPYC), summing to 13 min.", "r²SCAN+U relaxation, 8 runs (spin-polarised): from 32 s (18 atoms, 160 k-points, 2 steps) to 1.8 min (36 atoms, 3×3×3 k-mesh, 12 steps) on 16 vCPUs (AMD EPYC), summing to 8.5 min.", "r²SCAN+U single point with band energies, 3 runs (36 atoms, 96 k-points, spin-polarised): from 85 s (bands at 11 k-points) to 2.1 min (bands at 53 k-points) on 16 vCPUs (AMD EPYC), summing to 5.2 min.", "Together these used 8.2 vCPU-hours."]}}